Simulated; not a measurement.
{"formula": "Ca5Si3", "space_group": "I4/mcm", "property": "thermal expansion", "method": {"name": "the quasi-harmonic approximation to first order (Grüneisen's relation), by finite displacements in r²SCAN", "program": "The DFT code for the forces and stresses, with our own scripts for the phonons and their sums", "known_error": "In our test of r²SCAN on 24 metals, mostly elements, the mean coefficient near 300 K was typically 10% from the measured one, and nine in ten were within 27%, while along an axis r²SCAN and PBEsol differed by up to 7 × 10⁻⁶/K in seven metals, and by 17 in a layered one."}, "notes": ["The phonons are frozen waves at one special wavevector, in a supercell of 32 atoms, with the crystal pulled and pushed by up to 0.8%.", "The modes and the stiffness are kept as at 0 K, so above 300 K a real crystal's coefficient usually rises further than these do.", "The full quasi-harmonic approximation, which lets the crystal soften as it swells, is no surer than the first order. Here the full approximation takes each frequency as a straight line in the strain. In our test on seven cubic crystals, a fifth to a third of its rise over the first-order value came from that simplification.", "In our test, a finer set of wavevectors typically moved the Grüneisen parameter of a group of modes by under 0.1, but by up to 0.4, and its mean frequency by up to 6%.", "The listed modes are at the volume of 0 K, and their Grüneisen parameters are for pressure from all sides. A single mode's is less sure than a group's, above all at a low frequency.", "In a metal the axes are much less sure than their mean.", "Left out are defects, melting and other changes of phase, and any anharmonicity beyond the modes' shift with strain.", "A mean coefficient is over the directions, and at one temperature unless a range is named. The bulk moduli are Reuss's bound. Those at 0 and 300 K are the static lattice's at those temperatures' volumes, so they have only the softening that comes from swelling. The modes are grouped by frequency, and their Grüneisen parameters are weighted by heat capacity. Those, the thermal pressures and any compliances are at the volume of 0 K with zero-point motion, and the mean coefficient is the thermal pressure over three times the modulus there.", "Wavevectors q are in the reciprocal axes of the conventional cell."], "caution": "Some of these results are doubtful; see the notes after them.", "values": {"mean_linear_expansion_at_300_K_1e-6_per_K": 14.1, "expansion_by_axis_at_300_K_1e-6_per_K": {"a": 14.8, "b": 14.8, "c": 12.6}, "thermal_pressure_by_axis_at_300_K_MPa_per_K": {"a": 1.9, "b": 1.9, "c": 1.6}, "compliances_at_0_K_per_TPa": {"S11 + S12": 11.4, "S13": -4.85, "S33": 20.3}, "mean_linear_expansion_by_temperature_1e-6_per_K": {"100 K": 9.3, "200 K": 13.1, "300 K": 14.1, "400 K": 14.4, "500 K": 14.6, "700 K": 14.6, "1000 K": 14.5, "1300 K": null}, "mean_linear_expansion_from_300_to_1000_K_1e-6_per_K": 14.5, "fully_quasi_harmonic_expansion_at_300_K_1e-6_per_K": 15.0, "electrons_part_of_expansion_1e-6_per_K": -0.2, "mean_gruneisen_parameter_at_300_K": 1.23, "mean_frequency_by_third_of_the_modes_cm-1": {"lowest": 115, "middle": 172, "highest": 242}, "gruneisen_parameter_by_third_of_the_modes": {"lowest": 1.1, "middle": 1.4, "highest": 1.1}, "part_of_mean_expansion_by_third_of_the_modes_1e-6_per_K": {"lowest": 4.5, "middle": 5.6, "highest": 4.2}, "thermal_pressure_at_300_K_MPa_per_K": 1.8, "zero_point_swelling_percent_of_volume": 0.57, "volume_at_300_K_Å3_per_atom": 27.34, "density_at_300_K_g_per_cm3": 2.16, "static_bulk_modulus_GPa": 43, "bulk_modulus_at_0_K_GPa": 42, "bulk_modulus_at_300_K_GPa": 41, "heat_capacity_at_constant_pressure_at_300_K_J_per_K_mol_atoms": 24.0, "specific_heat_at_300_K_J_per_g_K": 0.673, "electrons_part_of_heat_capacity_J_per_K_mol_atoms": 0.2, "calculated_wavevectors": [{"at": "q = (1/2, 1/2, 0)", "modes_as_cm-1_and_gruneisen_parameter": [[62, 2.5], [67, 1.3], [100, 1.0], [104, 0.3], [108, 0.7], [109, 0.8], [112, 1.0], [113, 1.6], [122, 1.8], [127, 0.7], [129, 1.4], [129, 0.6], [136, 0.9], [138, 1.1], [143, 1.3], [144, 1.3], [153, 1.4], [155, 1.0], [159, 1.8], [162, 1.9], [162, 2.3], [170, 1.25], [171, 1.15], [174, 1.07], [174, 2.65], [174, 1.76], [176, 1.45], [176, 1.35], [184, 0.94], [185, 0.5], [187, 1.91], [187, 0.81], [188, 0.81], [189, 1.15], [204, 1.02], [213, 1.22], [214, 1.23], [218, 0.83], [221, 0.94], [223, 0.99], [227, 1.4], [235, 1.44], [243, 1.46], [244, 1.47], [244, 1.21], [256, 1.26], [379, 1.02], [380, 1.01]]}]}, "measured": ["Measured: density 2.22 g/cm³ (Cr5B3 type, single crystal, X-ray density).", "Measured: volume 27.13 Å³/atom (diffraction)."], "structure": {"cell": {"a": 7.644, "c": 14.757}, "sites": [["Ca", "4c", 0, 0, 0], ["Ca", "16l", 0.181, 0.681, 0.1391], ["Si", "4a", 0, 0, 0.25], ["Si", "8h", 0.3879, 0.8879, 0]], "relaxed_in": "r²SCAN", "starting_structure": "a measured one from the Crystallography Open Database"}, "ground_state": {"method": "r²SCAN", "program": "dft", "energy_above_hull_meV_per_atom": 0, "magnetic_order": "none"}, "notes_on_the_results": {"notes": ["The wavevectors were chosen by the learned potentials PET-OMAD and PET-MAD, which give 19.1 and 13.8 × 10⁻⁶/K for the mean coefficient at 300 K, on structures that the potentials relaxed and DFT didn't. To judge by them, this set may miss the mean coefficient by 0.2 × 10⁻⁶/K, and an axis by 1.1.", "By 1300 K its length along an axis has changed by over 1.7%, beyond which this first-order theory isn't trusted. At face value, and if the crystal stays solid, its mean coefficient is 14.4 × 10⁻⁶/K at 1300 K, which isn't counted as a result.", "No mode at these wavevectors has a negative Grüneisen parameter.", "In DFT the crystal has no imaginary mode at the wavevectors that were calculated for these numbers, near the volume that zero-point motion gives it. The electrons are smeared by 0.25 eV, which can hide an instability that comes from states near the Fermi level. The crystal is stable throughout the zone in the learned potentials PET-OMAD, PET-MAD and PET-OMat, on structures that the potentials relaxed and DFT didn't.", "A separate calculation of its harmonic spectrum, by frozen waves, found no imaginary mode at its own wavevectors."]}, "run_times": {"this_property": ["The learned potential PET-OMAD, relaxation, and quasi-harmonic phonons in supercells (16-atom unit cell): 2.3 min on 4 vCPUs (AMD EPYC).", "The learned potential PET-MAD, relaxation, and quasi-harmonic phonons in supercells (16-atom unit cell): 2.6 min on 4 vCPUs (AMD EPYC).", "The learned potential PET-OMat, relaxation, and quasi-harmonic phonons in supercells (16-atom unit cell): 2.3 min on 4 vCPUs (AMD EPYC).", "r²SCAN single point, 16 runs (16 atoms, 5×5×5 k-mesh): 16 to 25 s each on 4 vCPUs (AMD EPYC), summing to 5.9 min.", "r²SCAN single point, 36 runs (32 atoms, 36 k-points): 17 to 34 s each on 16 vCPUs (AMD EPYC), summing to 17 min.", "Together these used 5.3 vCPU-hours."]}}